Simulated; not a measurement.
{"formula": "SiC", "space_group": "P6_3mc", "property": "lattice thermal conductivity", "of": {"temperature_K": 300}, "method": {"name": "the phonons' Boltzmann equation with three-phonon, four-phonon and isotope scattering, and wave-like tunnelling between branches, on forces from r²SCAN", "program": "The DFT code, phono3py 4.13 and FourPhonon 1.3, with our own scripts for the force constants", "known_error": "In our test of r²SCAN near 300 K on 44 crystals that are bonded in three dimensions, it lay typically 13% above single crystals' measured values and 50% above polycrystals', and one in ten was off by a factor of 2."}, "notes": ["The conductivity is a mean over directions, for the perfect lattice as it is at 0 K, whether or not that survives to this temperature.", "The force constants were fitted to the forces in 84 randomly displaced supercells, with Born charges found by perturbation theory with r²SCAN.", "The strongest bonds set the cubic forces' share, which says little of a loosely held atom.", "The carriers' medians are weighted by the heat that each mode carries, and that of the free path needn't be the product of the other two. These medians follow whichever modes still carry the heat, so more scattering can raise them.", "Branches are counted from the lowest at each wavevector.", "The phonons' mesh has 507 wavevectors, and a listed mode's share of the heat is that of all its equivalent wavevectors together. The modes nearest Γ also stand for the longer waves that the mesh misses, so their shares, and those of the lowest frequencies, depend on the mesh.", "The grains' walls are taken to scatter every phonon.", "Wavevectors q are in the reciprocal axes of the conventional cell.", "The remaining notes are on the crystal's structure and ground state.", "The gap in r²SCAN is typically 20 to 30% too narrow, by our tests."], "caution": "The crystal's structure or ground state is in some doubt; see the notes after the results.", "structure": {"cell": {"a": 3.079, "c": 20.137}, "sites": [["Si", "2a", 0, 0, 0], ["Si", "2b", "1/3", "2/3", 0.1249], ["Si", "2b", "1/3", "2/3", 0.3751], ["Si", "2b", "1/3", "2/3", 0.75], ["C", "2a", 0, 0, 0.0938], ["C", "2b", "1/3", "2/3", 0.2186], ["C", "2b", "1/3", "2/3", 0.4688], ["C", "2b", "1/3", "2/3", 0.844]], "relaxed_in": "r²SCAN", "starting_structure": "a measured one from the Crystallography Open Database"}, "values": {"conductivity_W_per_m_K": 350, "conductivity_by_axis_W_per_m_K": {"a": 400, "b": 400, "c": 260}, "isotopically_pure_conductivity_W_per_m_K": 400, "conductivity_in_100_nm_grains_W_per_m_K": 86, "lattice_thermal_diffusivity_mm2_per_s": 170, "isochoric_heat_capacity_MJ_per_m3_K": 2.14, "heat_carriers": {"median_free_path_nm": 560, "median_speed_km_per_s": 7.0, "median_lifetime_ps": 85, "percent_of_heat_capacity_that_carries_half_the_heat": 1.9}, "frequency_below_which_heat_is_carried_cm-1": {"50%": 173, "90%": 363}, "percent_of_heat_by_frequency_cm-1": {"0 to 100": 19, "100 to 150": 25, "150 to 200": 12, "200 to 250": 10, "250 to 300": 13, "300 to 350": 9, "350 to 400": 5, "400 to 450": 3, "over 450": 4}, "percent_of_heat_by_branch": {"1": 18, "2": 15, "3": 13, "4": 7, "5": 11, "6": 4, "7 to 48": 32}, "modes_that_carry_the_most_heat": [{"branch": 5, "at": "q = (1/13, 0, 1/3)", "equivalent_wavevectors": 12, "frequency_cm-1": 135, "speed_km_per_s": 12, "lifetime_ps": 180, "percent_of_heat": 7.2}, {"branch": 3, "at": "q = (1/13, 0, 0)", "equivalent_wavevectors": 6, "frequency_cm-1": 121, "speed_km_per_s": 12, "lifetime_ps": 200, "percent_of_heat": 5.1}, {"branch": 1, "at": "q = (1/13, 0, 0)", "equivalent_wavevectors": 6, "frequency_cm-1": 70, "speed_km_per_s": 7.2, "lifetime_ps": 460, "percent_of_heat": 4.3}, {"branch": 2, "at": "q = (1/13, 0, 0)", "equivalent_wavevectors": 6, "frequency_cm-1": 75, "speed_km_per_s": 7.4, "lifetime_ps": 360, "percent_of_heat": 3.5}, {"branch": 1, "at": "q = (1/13, 0, 1/3)", "equivalent_wavevectors": 12, "frequency_cm-1": 85, "speed_km_per_s": 7.4, "lifetime_ps": 160, "percent_of_heat": 2.5}, {"branch": 7, "at": "q = (1/13, 0, 1/3)", "equivalent_wavevectors": 12, "frequency_cm-1": 174, "speed_km_per_s": 11, "lifetime_ps": 110, "percent_of_heat": 2.5}, {"branch": 2, "at": "q = (1/13, 0, 1/3)", "equivalent_wavevectors": 12, "frequency_cm-1": 90, "speed_km_per_s": 8.2, "lifetime_ps": 130, "percent_of_heat": 2.5}, {"branch": 3, "at": "q = (0, 0, 1/3)", "equivalent_wavevectors": 2, "frequency_cm-1": 74, "speed_km_per_s": 13, "lifetime_ps": 390, "percent_of_heat": 2.2}], "heat_capacity_weighted_anharmonic_linewidth_percent_of_frequency": 0.13, "cubic_forces_at_classical_thermal_displacements_percent_of_harmonic": 10, "four_phonon_percent_of_heat_carrying_phonons_scattering": 1, "tunnelling_percent_of_conductivity": 0}, "measured": ["Measured on SiC (phase not stated): thermal conductivity 4.9 W/(cm K) (substrate).", "Measured on SiC (6H, P63mc): thermal conductivity 4.9 W/(cm K) (in the basal plane, 298 K).", "Measured on SiC (6H, P63mc): thermal conductivity 273 W/(m K) (single crystal, along c, 300 K, semi-insulating).", "Measured on SiC (hexagonal (listed as wurtzite), P63mc): thermal conductivity 4.9 W/(cm K), or 490 W/(m K).", "Measured on SiC (6H, P63mc): thermal conductivity 4.9 W/(cm K) (single crystal, in the basal plane, 300 K, n-type, N impurity 1e17 per cm3, longitudinal heat flow).", "Measured on SiC (4H, P63mc): thermal conductivity 345 W/(m K) (single crystal, along c, 300 K, semi-insulating).", "Measured on SiC (4H, P63mc): thermal conductivity 471 W/(m K) (single crystal, in the basal plane, 300 K, semi-insulating)."], "ground_state": {"method": "r²SCAN", "program": "dft", "energy_above_hull_meV_per_atom": 0, "magnetic_order": "none"}, "notes_on_the_results": {"notes": ["The conductivity would be 1% higher without four-phonon scattering, and 4% lower in the relaxation-time approximation.", "Our own correction for the longest sound waves, which phono3py's mesh samples poorly, gives 12% of the conductivity.", "A separate calculation of its harmonic spectrum, by frozen waves, found no imaginary mode at its own wavevectors.", "The remaining notes are on the crystal's structure and ground state.", "One structure of this formula that might lie lower, SiC (a second form in space group R3m, with 98 atoms in its primitive cell), went uncalculated, so the energy above the hull may be too low."]}, "run_times": {"this_property": ["Drawing of randomly displaced supercells: 3 s on 4 vCPUs (AMD EPYC).", "r²SCAN single point, 78 runs: from 4 s (48 atoms, 12 k-points) to 23 s (80 atoms, 30 k-points) on 16 vCPUs, summing to 11 min.", "r²SCAN single point, 10 runs (48 atoms, 9 k-points): 10 to 12 s each on 4 vCPUs (AMD EPYC), summing to 1.9 min.", "r²SCAN DFPT permittivity and Born charges with their ground state (16 atoms, 128 k-points, 128-point k-mesh for the density and further k-points of its own for the field's response): 10 s on 16 vCPUs (AMD EPYC).", "phono3py and FourPhonon, phonon Boltzmann transport with three-phonon scattering and randomly sampled four-phonon processes, after a fit of force constants to given forces (16 atoms, 507 three-phonon q-points): 3.8 min on 16 vCPUs (Intel Xeon).", "Together these used 4.1 vCPU-hours."]}}